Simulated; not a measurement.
{"title": "Infrared bands before and after a step. Cl* + H* → HCl(g), at neighbouring atoms of two dimers in one row (Si–Cl and Si–H) on Si₀.₇₅Ge₀.₂₅(001)-2×1", "sort": "recombinative desorption", "process": "epitaxy on Si₀.₇₅Ge₀.₂₅ from the vapour, or its doping, pretreatment or contamination", "equation": "Cl* + H* → HCl(g)", "surface": "Si₀.₇₅Ge₀.₂₅(001)-2×1: rows of dimers, eight to a cell. It is clean but for the reacting site. The site is neighbouring atoms of two dimers in one row (Si and Si), of which the first bears Cl and the second H. In the equation, * marks a group on the surface.", "series": [{"series": "recombinative desorption, as the crystal changes (reaction: Cl* + H* → HCl(g); face: (001)-2×1; cover of the other sites: none; site: neighbouring atoms of two dimers in one row)", "what_changes": "the crystal", "here": "Si₀.₇₅Ge₀.₂₅, at neighbouring atoms of two dimers in one row (Si–Cl and Si–H)"}, {"series": "recombinative desorption, as the strain changes (reaction: Cl* + H* → HCl(g); crystal: Si₀.₇₅Ge₀.₂₅; face: (001)-2×1; cover of the other sites: none; at neighbouring atoms of two dimers in one row (Si–Cl and Si–H))", "what_changes": "the strain", "here": "none"}, {"series": "recombinative desorption, as the reaction changes (crystal: Si₀.₇₅Ge₀.₂₅; face: (001)-2×1; cover of the other sites: none; site: neighbouring atoms of two dimers in one row)", "what_changes": "the reaction", "here": "Cl* + H* → HCl(g), at neighbouring atoms of two dimers in one row (Si–Cl and Si–H)"}, {"series": "recombinative desorption, as the site changes (reaction: Cl* + H* → HCl(g); crystal: Si₀.₇₅Ge₀.₂₅; face: (001)-2×1; cover of the other sites: none)", "what_changes": "the site", "here": "at neighbouring atoms of two dimers in one row (Si–Cl and Si–H)"}, {"series": "recombinative desorption, as the cover of the other sites changes (reaction: Cl* + H* → HCl(g); crystal: Si₀.₇₅Ge₀.₂₅; face: (001)-2×1; at neighbouring atoms of two dimers in one row (Si–Cl and Si–H))", "what_changes": "the cover of the other sites", "here": "none"}], "method": {"structures": "The slab has 7 atomic layers, and was built at the weighted mean of the r²SCAN+rVV10 lattice constants of Si and Ge. Its atoms are in one fixed random arrangement, apart from the site's, and other arrangements would give other values. Its lowest two layers are held, as is the underside's ending of H. The top's reconstruction and cover were chosen, and weren't tested against others. A learned potential (or in a few steps a rule) proposed the step's product, and r²SCAN+rVV10 in our DFT code relaxed it and the surface before the step. Lower forms may exist. The periodic cell is 15.53 by 15.53 Å at 90°, with about 10 Å of vacuum along z. For this record each method relaxed all but the 64 held atoms again, in that same cell, by our quasi-Newton optimiser on VASP's forces, to 0.015 eV/Å unless a doubt says otherwise.", "dft": "Plane-wave PAW DFT in VASP 6.6.1, with a cutoff of 520 eV, the single k-point (0.25, 0.25), Gaussian smearing of 0.02 eV, a dipole correction, and no spin unless a note says so. The slab's Ge has no semicore shells, but for some or all of the atoms that move. A value is r²SCAN+rVV10's unless it names another method.", "vibrations": "Each method's force constants are from central differences of its forces, at ±0.03 Å, or ±0.015 Å for an H on C, N, O, F or another H. Only the atoms whose positions are listed move: the added and the reacting groups, some other groups whose bond to H the step stretches, shortens or turns, and some of the atoms that hold them. The others are held in place, and atoms that a translation of the slab relates share their constants.", "bands": "A band gathers nearby modes with one assignment, and gives their summed intensity and their mean wavenumber, weighted by the intensities of r²SCAN+rVV10's modes. Another method's modes, and those with every moving H replaced by D, are matched by overlap, and left out where that is poor. Modes under 300 cm⁻¹ aren't given, nor the slab's own, nor most that are dark because like groups move out of phase. A band's coupling is the kinetic energy that the held neighbours would have as free masses, as a share of its own. It's stated from 4%, where the band is less sure, and the band is left out from 8%, or from 30% for a ligand's own motion. Some that are given still lie among the slab's own phonons, and would mix with them.", "assignments": "Our code makes the assignments, by each bond's share of the potential energy and the bends' kinetic energies. Shares are rough for bends, and for bonds in a ring or a bridge, so a name with a share under half is unsure too. “On” lists a group's bonded neighbours, and a dash says nothing of a bond's order. A force constant is the Cartesian one between the bond's two atoms, along the bond, and not a valence one.", "intensities": "An intensity is the usual double-harmonic one, per mole of cells, for only the named directions of the field. The normal one is from the slope of the whole cell's dipole, so it includes the slab's screening, and is that for a field in the vacuum. That slope is found from the forces in fields of ±0.1 V/Å. The in-plane one sums both directions, from PBEsol's Born charges by perturbation theory, with no dipole correction. These are rough on so few k-points, and what their sum misses zero by is taken off the slab's own heavy atoms. ", "anharmonicity": "“With anharmonicity” is an estimate for stretches of H, which takes each bond as a Morse oscillator whose exponent is from DFT's forces at ±0.06 Å, with one exponent for all of a carbon's H. It's rough for hydrogen-bonded groups."}, "known_errors": ["Against 31 measured bands of groups on semiconductors, r²SCAN+rVV10's wavenumbers (with anharmonicity for stretches of H, and otherwise harmonic) are a median 0.6% off, or 12 cm⁻¹, with 12 too high. 30 are within 6%, and the worst is 7% off. Of 23 differences of 20 cm⁻¹ or more between like bands, 23 have the right sign, and their median error is 30%. That passed our marks, which were a median of 2.5%, nine in ten within 6%, four signs in five, and differences to 50%.", "Intensities weren't checked on surfaces. In 21 measured bands of 8 small gases, r²SCAN+rVV10's are a median 18% off, and lie between 0.7 and 1.6 times the measured ones, which are themselves unsure by 10 to 20%.", "On 10 structures, letting one more shell of atoms move moved the bands above 1200 cm⁻¹ by a median of under 0.1% (at most 0.9%), and moved or split the lower ones by a median 0.7% (at most 7.4%). The former's intensities of over 10 km/mol changed by a median of under 1% (at most 87%).", "On 10 structures, a cutoff of 800 eV with finer grids (or on a metal a finer k-mesh and semicore shells) moved the bands above 1200 cm⁻¹ by a median 0.4% (at most 0.9%), and moved or split the lower ones by a median 0.2% (at most 2.1%). The former's intensities of over 10 km/mol changed by a median 3% (at most 25%).", "Wavenumbers are unscaled, and are for this one structure at rest, with its periodic images moving in phase. Overtones, Fermi resonances, line widths, temperature, other conformers and sites, and coupling to groups that are held are all left out."], "before_the_step": {"moving_atoms": "Si₂HCl", "modes_given": "4 of 12", "bands": [{"assignment": "Si–H stretch of SiH on three Si", "at": "Si15", "modes": 1, "harmonic_per_cm": {"r²SCAN+rVV10": 2178, "rev-vdW-DF2": 2100, "PBEsol": 2109}, "with_anharmonicity_per_cm": 2099, "harmonic_with_D_per_cm": 1567, "normal_intensity_km_per_mol": {"r²SCAN+rVV10": 11, "rev-vdW-DF2": 11, "PBEsol": 8.4}, "in_plane_intensity_km_per_mol": {"PBEsol": 7.7}, "bond_Å": {"r²SCAN+rVV10": 1.489, "rev-vdW-DF2": 1.502, "PBEsol": 1.504}, "force_constant_eV_per_Å2": 16.5}, {"assignment": "bend of SiH on three Si", "at": "Si15", "modes": 2, "harmonic_per_cm": {"r²SCAN+rVV10": 614, "rev-vdW-DF2": 586, "PBEsol": 577}, "range_per_cm": [593, 616], "harmonic_with_D_per_cm": 453, "normal_intensity_km_per_mol": {"r²SCAN+rVV10": 0.0, "rev-vdW-DF2": 0.0, "PBEsol": 0.0}, "in_plane_intensity_km_per_mol": {"PBEsol": 790}}, {"assignment": "Si–Cl stretch of Cl on Si", "at": "Cl146", "modes": 1, "harmonic_per_cm": {"r²SCAN+rVV10": 507, "rev-vdW-DF2": 478, "PBEsol": 495}, "harmonic_with_D_per_cm": 507, "normal_intensity_km_per_mol": {"r²SCAN+rVV10": 26, "rev-vdW-DF2": 23, "PBEsol": 24}, "in_plane_intensity_km_per_mol": {"PBEsol": 24}, "bond_Å": {"r²SCAN+rVV10": 2.088, "rev-vdW-DF2": 2.114, "PBEsol": 2.096}, "force_constant_eV_per_Å2": 12.8}], "agreement": "rev-vdW-DF2's wavenumbers lie a mean 4.6% below r²SCAN+rVV10's, and it agrees on the order of 1 of 1 pair of bands 20 to 200 cm⁻¹ apart. PBEsol's wavenumbers lie a mean 3.9% below r²SCAN+rVV10's, and it agrees on the order of 1 of 1 pair of bands 20 to 200 cm⁻¹ apart.", "positions_Å": "Si11 8.57 7.81 13.87; Si15 8.49 11.65 13.78; H145 8.16 11.69 15.23; Cl146 7.66 7.90 15.75"}, "difference_spectrum": {"about": "r²SCAN+rVV10's harmonic spectrum of the moving groups alone, after the step less before, for a field along the normal, with Gaussian lines 20 cm⁻¹ wide at half height. These are its largest peaks above 950 cm⁻¹ that come from the bands given, each as the km/mol of one line of the same height. A band that only shifts makes a loss beside a gain, though one of the two can be too low or too weak to be listed. Gases aren't included. Nor are any groups that were held, whose intensities can change by as much or more, as an adsorbate screens or turns them.", "peaks": [{"per_cm": 2178, "loss": 11, "mostly": "Si–H stretch of SiH on three Si"}]}, "notes": ["No bands were calculated after the step, where the reacting site has only bare atoms."], "run_times": ["r²SCAN+rVV10 relaxation in VASP, after a rough warm-up in PBEsol (146 atoms): 1,026 s on 32 vCPUs (AMD EPYC).", "r²SCAN+rVV10 force constants and dipole derivatives by finite differences in VASP, after a rough warm-up in PBEsol (146 atoms): 6,843 s on 32 vCPUs (Intel Xeon).", "r²SCAN+rVV10 forces in two fields along the normal in VASP, after a rough warm-up in PBEsol (146 atoms): 913 s on 32 vCPUs (AMD EPYC).", "rev-vdW-DF2 relaxation in VASP, after a rough warm-up in PBEsol (146 atoms): 1,814 s on 16 vCPUs (AMD EPYC).", "rev-vdW-DF2 force constants and dipole derivatives by finite differences in VASP, after a rough warm-up in PBEsol (146 atoms): 8,417 s on 16 vCPUs (AMD EPYC).", "rev-vdW-DF2 forces in two fields along the normal in VASP, after a rough warm-up in PBEsol (146 atoms): 1,055 s on 16 vCPUs (AMD EPYC).", "PBEsol relaxation in VASP, after a rough warm-up in PBEsol (146 atoms): 997 s on 16 vCPUs (AMD EPYC).", "PBEsol force constants and dipole derivatives by finite differences in VASP, after a rough warm-up in PBEsol (146 atoms): 4,943 s on 16 vCPUs (AMD EPYC).", "PBEsol Born charges by perturbation theory in VASP, after a rough warm-up in PBEsol (146 atoms): 2,654 s on 16 vCPUs (AMD EPYC).", "PBEsol forces in two fields along the normal in VASP, after a rough warm-up in PBEsol (146 atoms): 877 s on 16 vCPUs (AMD EPYC)."]}